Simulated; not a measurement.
{"formula": "NiPtCrO6", "space_group": "P-31c", "property": "magnetic moments under pressure", "method": {"name": "r²SCAN+U (U = 2.4 eV on Ni and 1 eV on Cr), from cells of slightly less and more volume with the shape and atoms relaxed, at 0 K", "program": "dft", "known_error": "In our tests of r²SCAN on three strongly magnetic metals, the net moment's fall with pressure was within 12% of the measured one in two of them, but three times too small in YFe₂, and in 29 crystals whose d ln m/d ln V was 1 or more, another meta-GGA found no magnetic order in half, and typically differed by a factor of two in the rest."}, "notes": ["The values leave out spin–orbit coupling.", "The remaining notes are on the crystal's structure and ground state.", "The magnetic orders were compared without spin–orbit coupling, which is strong on Pt, and can change which is lowest.", "r²SCAN+U can choose the wrong magnetic order, or give one to a crystal that really has none."], "caution": "The crystal's structure or ground state is in some doubt; see the notes after the results.", "values": {"log_moment_slope_with_log_volume": 0.36, "hydrostatic_bulk_modulus_GPa": 163}, "structure": {"cell": {"a": 4.997, "c": 8.407}, "sites": [["Ni", "2b", 0, 0, 0], ["Pt", "2c", "1/3", "2/3", 0.25], ["Cr", "2d", "2/3", "1/3", 0.25], ["O", "12i", 0.0115, 0.3535, 0.6272]], "relaxed_in": "r²SCAN+U (U = 2.4 eV on Ni and 1 eV on Cr)", "starting_structure": "a calculated one from the Alexandria database"}, "ground_state": {"method": "r²SCAN+U", "program": "dft", "energy_above_hull_meV_per_atom": 173, "magnetic_order": "ferrimagnetic"}, "notes_on_the_results": {"notes": ["With 2% less and more volume (steps of 0.02 in ln V), and the shape and atoms relaxed, in the same magnetic order, the pressure changes by +3.44 and −3.07 GPa, which is a bulk modulus of 163 GPa. Each 1% of volume changes a by 0.21% and c by 0.59%.", "The integral of the spin density's size, which is 0.71 μB per atom, changes by −0.72% when squeezed and by +0.72% when stretched, so d ln m/d ln V is 0.36. The net moment doesn't change.", "The remaining notes are on the crystal's structure and ground state.", "The crystal comes out as a metal with its U, which suits insulators: a U favours moments, and an order of charges or orbitals that would open a gap can be missed."]}, "run_times": {"this_property": ["r²SCAN+U relaxation in a fixed cell, 5 runs (18 atoms, 600 k-points, spin-polarised): from 19 s (2 steps) to 85 s (4 steps) on 16 vCPUs, summing to 4.5 min."]}}